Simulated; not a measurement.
{"formula": "Bi5Al2O12", "space_group": "C2/m", "property": "plasma frequency and Fermi velocity", "method": {"name": "r²SCAN", "program": "The DFT code and BoltzTraP2 26.3.1", "known_error": "In our tests on 28 metals, its plasma frequencies missed the measured ones by 13% in the median and were mostly too high, most of all in the magnets Fe and FeSn, at 1.7 and 2.6 times the measured."}, "notes": ["BoltzTraP2 interpolated the bands from 632 irreducible k-points. The sums over the Fermi surface are at 300 K, without spin–orbit coupling. The plasma frequency is Drude's, unscreened. All electrons are taken to have one mean free path λ, which isn't calculated. Correlations that make electrons heavier are left out.", "These are the figures of the magnetic order that is given, and can change much with that order.", "The remaining notes are on the crystal's structure and ground state.", "Without a U, r²SCAN can turn an insulating oxide or halide with moments into a metal.", "r²SCAN can give a metal moments that are too large, or that the real one lacks, and can choose the wrong order."], "caution": "The crystal's structure or ground state is in some doubt; see the notes after the results.", "structure": {"cell": {"a": 12.463, "b": 5.971, "c": 7.015, "beta": 106.53}, "sites": [["Bi", "2a", 0, 0, 0], ["Bi", "4i", 0.3134, 0, 0.6581], ["Bi", "4i", 0.3224, 0, 0.152], ["Al", "4h", 0, 0.2347, 0.5], ["O", "4i", 0.0016, 0, 0.6838], ["O", "4i", 0.4999, 0, 0.679], ["O", "8j", 0.1298, 0.2386, 0.0667], ["O", "8j", 0.158, 0.2667, 0.5791]], "relaxed_in": "r²SCAN", "starting_structure": "a calculated one from the Alexandria database"}, "values": {"plasma_frequency_eV": 0.93, "rms_fermi_velocity_1e5_m_per_s": 1.19, "resistivity_times_mean_free_path_1e-16_ohm_m2": 74.9, "lowest_plasma_frequency_eV": 0.61, "highest_plasma_frequency_eV": 1.24, "resistivity_times_mean_free_path_along_best_axis_1e-16_ohm_m2": 44.8, "resistivity_times_mean_free_path_along_worst_axis_1e-16_ohm_m2": 155, "spin_polarisation_of_current_percent": -94}, "ground_state": {"method": "r²SCAN", "program": "dft", "energy_above_hull_meV_per_atom": 76, "magnetic_order": "ferromagnetic", "kind_of_order_is_decided_in_this_method": false}, "notes_on_the_results": {"notes": ["The plasma frequency is 1.24 eV along b, 0.85 at 7° from c and 0.61 at 7° from the normal to the bc plane, with a root mean square of 0.93.", "The resistivity times λ is 44.8 × 10⁻¹⁶ Ω m² along b, 88.7 at 13° from c and 155 at 13° from the normal to the bc plane, with a harmonic mean of 74.9.", "The mean plasma frequency is 0.16 eV for the majority spin and 0.92 eV for the minority spin, which add in squares. In these sums the two spins have 0.02 and 0.29 states per eV and atom, with root-mean-square velocities of 0.81 and 1.21 × 10⁵ m/s. With one relaxation time, the current's spin polarisation is 94%, in favour of the minority spin.", "The remaining notes are on the crystal's structure and ground state.", "The magnetic order is undecided, since no order with opposed spins was tried.", "By the formula's charges, its Bi has a partly filled s shell, so in the real crystal those ions may split into two valences, and have no moments. In our tests the lowest forms of BaBiO₃, SrBiO₃ and BiO₂ had two Bi sites and no moments."]}, "run_times": {"this_property": ["r²SCAN single point with band energies, 6 runs (19 atoms, 392 k-points, spin-polarised): from 34 s (bands at 88 k-points) to 69 s (bands at 316 k-points) on 16 vCPUs (AMD EPYC), summing to 5.3 min.", "BoltzTraP2, band interpolation and Boltzmann transport, 3 runs (19 atoms, 8 bands): from 2 s (88 irreducible k-points) to 3 s (632 irreducible k-points) on 4 vCPUs (AMD EPYC), summing to 7 s.", "Together these used 85 vCPU-minutes."]}}